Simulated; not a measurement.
{"formula": "TiMnPt6", "space_group": "P4/mmm", "property": "optical response and colour of a metal", "method": {"name": "r²SCAN", "program": "dft", "known_error": "In our tests on 21 metals, its reflectance near 633 nm missed the measured one by 4 percentage points in the median, but by 19 to 28 in copper, TiN and AuAl₂, and in an earlier test by 38 in VN."}, "notes": ["The spectrum is that of independent particles, without local fields or spin–orbit coupling. The free electrons' damping isn't calculated, but taken as 0.1 eV. The transitions between bands are smeared by 0.1 eV, and their lifetimes, which would smooth peaks and dips, are left out.", "A reflectance is a flat surface's at normal incidence, and the colour is that of its mirror reflection in daylight. They and ε are means over polarisations. The film is free-standing and has that mean ε, and the sunlight is AM1.5G. The sphere is far smaller than the wavelength, and a value for a range is a mean over photon energy. The dip is the lowest clear local minimum from 390 to 750 nm, and its place is only rough.", "These are the figures of the magnetic order that is given, and can change much with that order. The plasma energy and colour can be far off if the moments are false.", "The lowest plasmon is taken as the first energy at which ε₁ rises through zero with an ε₂ under 2, or under 5 if that zero is sharp.", "The remaining notes are on the crystal's structure and ground state.", "r²SCAN can give a metal moments that are too large, or that the real one lacks, and can choose the wrong order."], "structure": {"cell": {"a": 3.92, "c": 7.815}, "sites": [["Ti", "1a", 0, 0, 0], ["Mn", "1b", 0, 0, 0.5], ["Pt", "1c", 0.5, 0.5, 0], ["Pt", "1d", 0.5, 0.5, 0.5], ["Pt", "4i", 0, 0.5, 0.2459]], "relaxed_in": "r²SCAN", "starting_structure": "a calculated one from the Alexandria database"}, "values": {"unscreened_plasma_energy_of_free_electrons_eV": 4.64, "least_unscreened_plasma_energy_over_polarisations_eV": 4.22, "polarisation_of_plasmon_and_onset": "across c", "lowest_plasmon_eV": null, "interband_onset_eV": null, "reflectance_percent": {"450 nm": 65, "550 nm": 64, "633 nm": 63, "650 nm": 63}, "permittivity_at_633_nm": {"ε1": 4.6, "ε2": 41}, "dip_in_reflectance": {"wavelength_nm": 420, "reflectance_percent": 61}, "interband_ε2": {"0.5 eV": 20, "0.75 eV": 33, "1 eV": 38, "1.25 eV": 43, "1.5 eV": 36, "2 eV": 39, "3 eV": 24, "5 eV": 6.2}, "colour_CIELAB": {"L*": 84, "a*": -2, "b*": 0, "C*": 2}, "sunlight_absorbed_by_an_opaque_piece_percent": 37, "daylight_through_a_10_nm_film_percent": 10, "width_of_hyperbolic_range_eV": 0.0, "absorption_of_a_small_sphere_in_water_um2_per_um3": {"400 to 700 nm": 8.3, "700 to 1350 nm": 2.9}, "mean_interband_ε2_from_800_to_2500_nm": 36}, "ground_state": {"method": "r²SCAN", "program": "dft", "energy_above_hull_meV_per_atom": 0, "magnetic_order": "ferromagnetic"}, "notes_on_the_results": {"notes": ["The free electrons' plasma energy is 4.64 eV (4.8 across c and 4.2 along c). The plasmon is given for light polarised across c, where the crystal conducts best. That polarisation's ε₁ first rises through zero at 0.69 eV, but with an ε₂ of 35 that is too damped to count as a plasmon. That polarisation has no plasmon up to 24 eV.", "Up to 8 eV, the mean ε₂ of the transitions between bands has local peaks of 44 at 1.2 eV and 43 at 1.8 eV. For light polarised across c, the ε₂ of the transitions between bands is already over 1 at 0.3 eV, the lowest energy that is looked at, so no onset is given.", "The absorption of a small sphere of it in water has no strong, clear peak between 0.5 and 5 eV, but rises to 82 μm² per μm³ by 5 eV. The sphere's plasmon needs ε₁ near −3.5 and a small ε₂.", "From 0.55 eV to 0.68 eV, ε₁ is negative for one polarisation and positive for another. But to count as hyperbolic it has to be larger in size than ε₂ in both, and no such range is 0.05 eV wide. Within that stretch it comes nearest at 0.61 eV, where ε is −12 + 34i across c and 12 + 37i along c."]}, "run_times": {"this_property": ["r²SCAN single point with independent-particle optics (8 atoms, 784 k-points, 196-point k-mesh for the optics, 150 bands, k·p interpolation between the k-points, spin-polarised): 2.4 min on 4 vCPUs (AMD EPYC)."]}}